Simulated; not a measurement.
{"formula": "MgCdSn2As4", "space_group": "I-4", "property": "point defect", "of": {"defect": "Co on Sn's site", "site": ["Sn", "2d", 0, 0.5, 0.75]}, "method": {"name": "r²SCAN+rVV10 supercell at one k-point, searched from several starting structures in PBEsol, corrected for its size, and set against HSE06's band edges", "program": "VASP 6.6.1, with our DFT code for the band edges and the permittivity, and pydefect 0.10.1 for the correction", "known_error": "Twenty-nine levels of Ti to Cu, nearly all in tetrahedral semiconductors, were 0.2 eV from measured ones on average, but both in gaps of over 3.5 eV were 0.8 too high; formation energies were 0.5 eV off for Schottky and Frenkel pairs, nearly all in halides, and a like calculation of neutral oxygen vacancies was 0.8 eV off."}, "notes": ["Charges from +1 to −3 were calculated, in a supercell of 48 atoms whose images lie 11.3 Å apart. There, at one mean-value k-point, away from Γ, VASP relaxed 25 defect structures with PBEsol, and then, with r²SCAN+rVV10, the best at each charge that the defect held. A relaxation stops, often at its first step in the second functional, once it is predicted to gain under 4 meV more in the first or 8 meV in the second, and that gain is counted. One that runs out of steps may have up to 50 meV left. The size correction (after Kumagai and Oba) uses a static permittivity of 13.8 to 14.3 by axis. Of two sites it is on the one that is lowest at a charge of −1, by 0.03 eV in PBEsol. Its other charges were started only there, and on another site its levels may differ."], "caution": "Some of these results are doubtful; see the notes after them.", "values": {"host_band_gap_eV": 0.84, "stable_charges": [1, 0, -1, -2], "transition_levels": [{"charges": "+1/0", "above_valence_band_eV": 0.11, "below_conduction_band_eV": 0.73}, {"charges": "0/-1", "above_valence_band_eV": 0.41, "below_conduction_band_eV": 0.43}, {"charges": "-1/-2", "above_valence_band_eV": 0.76, "below_conduction_band_eV": 0.08}], "formation_energy_with_fermi_level_at_valence_band_top_eV": {"+1": 2.21, "0": 2.32, "-1": 2.73, "-2": 3.5}, "formation_energy_with_fermi_level_in_mid_gap_eV": 2.31, "growth_for_these_energies": {"favours_the_defect": "most", "chemical_potentials_from_elements_at_0_K_eV": {"Co": -0.53, "Sn": 0.0}, "in_equilibrium_with": ["elemental Sn", "solid MgSnAs₂ from the Materials Project", "solid CoAs₃ from the Materials Project", "solid Mg₃As₂ from the Materials Project"]}, "unpaired_electrons": {"+1": 0, "0": 1, "-1": null, "-2": 3}, "capture_of_a_carrier": {"charge_before": 0, "captures": "electron", "zero_phonon_line_eV": 0.43, "relaxation_energy_eV": 0.13, "mean_phonon_energy_meV": 20, "huang_rhys_factor": 6.3, "classical_barrier_to_nonradiative_capture_eV": 0.18, "emission_peak_if_radiative_eV": 0.3, "emission_width_at_300_K_eV": 0.2}}, "structure": {"cell": {"a": 6.094, "c": 11.909}, "sites": [["Mg", "2a", 0, 0, 0], ["Cd", "2c", 0, 0.5, 0.25], ["Sn", "2b", 0, 0, 0.5], ["Sn", "2d", 0, 0.5, 0.75], ["As", "8g", 0.2469, 0.2521, 0.8765]], "relaxed_in": "r²SCAN+rVV10", "starting_structure": "a calculated one from the Open Quantum Materials Database"}, "ground_state": {"method": "r²SCAN+rVV10", "program": "our DFT code", "energy_above_hull_meV_per_atom": 0, "magnetic_order": "none"}, "notes_on_the_results": {"notes": ["Aligned by the mean electrostatic potential, HSE06's valence-band top lies 0.16 eV below r²SCAN+rVV10's, and its conduction-band bottom 0.15 eV above r²SCAN+rVV10's, whose gap is 0.53 eV with the supercell's settings. These values leave out spin–orbit coupling, which narrows the ground state's gap by 0.08 eV. Unless it is said below, a deep level stays put while those edges move, so its depth changes by that edge's shift.", "At a charge of −1, with two unpaired electrons and 86% of the atoms' spin on one Co, it has 4 As at 2.35 Å, where Sn had 4 As at 2.61 Å. At a charge of −2, with three unpaired electrons and 86% of the atoms' spin on one Co, it has 4 As at 2.38 Å, where Sn had 4 As at 2.61 Å. At a charge of 0, with one unpaired electron and 79% of the atoms' spin on one Co, it has 4 As at 2.31 Å, where Sn had 4 As at 2.61 Å. At a charge of +1, it has 4 As at 2.24 to 2.27 Å, where Sn had 4 As at 2.61 Å.", "At a charge of 0 the defect can capture an electron from the conduction-band bottom, which frees 0.43 eV. The atoms then move, by 2.9 amu^½ Å in mass-weighted distance, and give 0.13 eV to phonons, so the emission peaks at 0.30 eV. Of that relaxation, 0.03 eV is the correction for the cell's size, mostly for the ions' polarisation beyond it. The motion and its forces are only those within the cell. By the forces that set off that motion, the phonons' mean energy is 20 meV, and so the Huang–Rhys factor is 6.3. That makes the band 0.12 eV wide at half its height in the cold, and 0.20 eV at 300 K. The two states' parabolas cross 0.18 eV up, which is the classical barrier to capture without light. Any error in HSE06's gap passes into these energies. Stiff modes rule the phonons' mean energy, so the Huang–Rhys factor is a lower bound. This isn't the light of a transition within Co's own d or f shells, which wasn't calculated. In our tests in GaN, this method's emission peaks were 0.15 to 0.9 eV too low.", "Where Co has a partly filled d or f shell, its levels are less sure, since r²SCAN misplaces such a shell. The spin isn't settled, since with four unpaired electrons the charge of −1 lies only about 0.15 eV higher than with two. That near the conduction-band bottom, and at so high a charge, (−1/−2) may not lie in the gap at all, given the error of the correction for the cell's size.", "With the Fermi level at the valence-band top, the formation energy is 5.36 eV at a charge of −3. By these runs that charge is never stable, and in a larger cell the defect may not keep it.", "The level (+1/0) lies inside r²SCAN's own valence band, and would leave the gap if it moved with that edge to HSE06's. The level (−1/−2) lies inside r²SCAN's own conduction band, and would leave the gap if it moved with that edge to HSE06's. The level (+1/0) lies so near the valence-band top that the charge +1 may not be stable. Only the nearest neighbours are listed, so longer bonds may be left out.", "The remaining notes are on the crystal's structure and ground state.", "At its size, the gap in r²SCAN+rVV10 is typically 20 to 40% too narrow, by our tests, and can be under half the real one."]}, "run_times": {"this_property": ["Our DFT code, r²SCAN single point, 2 runs (8 atoms): 11 s (4×4×4 k-mesh) and 19 s (200 k-points) on 4 vCPUs (AMD EPYC).", "Our DFT code, r²SCAN single point with band energies, 3 runs (8 atoms, 5×5×5 k-mesh): from 12 s (bands at 3 k-points) to 30 s (bands at 97 k-points) on 4 vCPUs (AMD EPYC), summing to 56 s.", "Our DFT code, HSE06 single point (8 atoms, 75 k-points): 43 s on 16 vCPUs (AMD EPYC).", "Our DFT code, r²SCAN DFPT Γ-point phonons, permittivity and Born charges with their ground state (8 atoms, 200 k-points, further k-points of its own for the field's response): 2.8 min on 16 vCPUs (AMD EPYC).", "pydefect, finite-size charge corrections, 30 runs: 2 to 3 s each on 4 vCPUs, summing to 72 s.", "Its runs, timed or not, include those on the perfect crystal, and any on an element, but not those behind its hull of competing phases."]}}